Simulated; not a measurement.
{"formula": "Ca2Sb2S5", "space_group": "P2_1/c", "property": "point defect", "of": {"defect": "Sb on S's site", "site": ["S", "4e", 0.1209, 0.191, 0.0633]}, "method": {"name": "DD-RSH-CAM supercell at one k-point, with the atoms held where r²SCAN+rVV10 left them after a search in PBEsol, and corrected for its size", "program": "VASP 6.6.1, with our DFT code for the band gap and the permittivities, and pydefect 0.10.1 for the correction"}, "notes": ["VASP then ran DD-RSH-CAM on six of the defect's structures and on the perfect cell, with the atoms held. Those are the states that were stable in r²SCAN or might become so, and the hybrid hasn't tested any other charge. The valence-band top is the perfect cell's highest level, moved by r²SCAN's step from its k-point to the true top, and the gap of 2.4 eV is DD-RSH-CAM's by our DFT code. These values leave out spin–orbit coupling, which narrows the ground state's gap by 0.05 eV. DD-RSH-CAM's share of exact exchange falls from 100% at short range to 14% at long range, which is the inverse of the crystal's electronic permittivity, and is half way between at 0.4 Å.", "Only the nearest neighbours are listed, so longer bonds may be left out.", "The remaining notes are on the crystal's structure and ground state.", "The gap in r²SCAN+rVV10 is typically 20 to 30% too narrow, by our tests."], "caution": "Some of these results are doubtful; see the notes after them.", "values": {"host_band_gap_eV": 2.39}, "structure": {"cell": {"a": 15.04, "b": 5.689, "c": 11.33, "beta": 111.17}, "sites": [["Ca", "4e", 0.1059, 0.2211, 0.3068], ["Ca", "4e", 0.3342, 0.231, 0.1672], ["Sb", "4e", 0.124, 0.7421, 0.5721], ["Sb", "4e", 0.3846, 0.6596, 0.9467], ["S", "4e", 0.0976, 0.7225, 0.2754], ["S", "4e", 0.1209, 0.191, 0.0633], ["S", "4e", 0.2983, 0.7309, 0.1581], ["S", "4e", 0.3044, 0.2206, 0.4033], ["S", "4e", 0.4998, 0.0111, 0.6534]], "relaxed_in": "r²SCAN+rVV10", "starting_structure": "a measured one from the Crystallography Open Database"}, "ground_state": {"method": "r²SCAN+rVV10", "program": "our DFT code", "energy_above_hull_meV_per_atom": 1, "magnetic_order": "none"}, "notes_on_the_results": {"notes": ["Charges from +3 to −1 were calculated, in a supercell of 72 atoms whose images lie 11.4 Å apart. There, at one mean-value k-point, away from Γ, VASP relaxed 18 defect structures with PBEsol, and then, with r²SCAN+rVV10, the best at each charge that the defect held. A relaxation stops, often at its first step in the second functional, once it is predicted to gain under 4 meV more in the first or 8 meV in the second, and that gain is counted. One that runs out of steps may have up to 50 meV left. The size correction (after Kumagai and Oba) uses a static permittivity of 12.1 to 19.0 by axis. Of three sites it is on the one that is lowest at a charge of −1, by 0.05 and 0.11 eV in PBEsol. Its other charges were started only there, and on another site its levels may differ. Of the five sites that S has, only three were calculated.", "As the Fermi level rises through the gap, the defect's charge goes from +2 to +1, then 0, then −1. (+2/+1) lies 0.24 eV above the valence-band top and 2.15 eV below the conduction-band bottom. (+1/0) lies 0.77 eV above the valence-band top and 1.62 eV below the conduction-band bottom. (0/−1) lies 1.06 eV above the valence-band top and 1.33 eV below the conduction-band bottom.", "Counting from the valence-band top, the study from r²SCAN+rVV10's energies, in HSE06's gap of 2.1 eV, has (+2/+1) at 0.08 eV; (+1/0) unsettled at 0.35 eV; (0/−1) at 0.93 eV. That puts (+2/+1) 2.06 eV and (0/−1) 1.21 eV below HSE06's conduction-band bottom. That study's energy at a charge of 0 isn't plain r²SCAN's, whose self-interaction tends to spread a carrier. The trapped hole's energy is taken from its orbital, as calculated in the same structure without that carrier.", "At a charge of −1, it has 3 Sb at 2.84 to 3.00 Å and 3 Ca at 3.02 to 3.30 Å, where S had 1 Sb at 2.47 Å and 3 Ca at 2.85 to 3.00 Å, and lies 0.3 Å off the site. At a charge of 0, with one unpaired electron and 67% of the atoms' spin on one Sb and one S, it has 3 Sb at 2.88 to 3.10 Å and 3 Ca at 3.04 to 3.42 Å, where S had 1 Sb at 2.47 Å and 3 Ca at 2.85 to 3.00 Å, and lies 0.3 Å off the site. At a charge of +1, it has 1 S at 2.65 Å, 2 Sb at 2.75 to 3.23 Å and 3 Ca at 3.06 to 3.22 Å, where S had 2 Sb at 2.47 to 3.23 Å and 3 Ca at 2.85 to 3.00 Å, and one S atom has moved 0.8 Å towards the defect's site. At a charge of +2, with one unpaired electron and 59% of the atoms' spin on one Sb, it has 1 S at 2.48 Å, 1 Sb at 2.76 Å and 1 Ca at 3.14 Å, where S had 1 Sb at 2.47 Å and 3 Ca at 2.85 to 3.00 Å (of which 2 Ca are now 3.21 to 3.31 Å away), and lies 0.5 Å off the site, and one Sb atom has moved 0.8 Å off its site.", "At a charge of +2, DD-RSH-CAM leaves a force of 0.9 eV/Å, net of any in the perfect cell, on an atom, so that state might gain up to some tenths of an eV by relaxing. With self-interaction taken out, the study in r²SCAN traps a hole 0.93 eV from the valence-band top, at a charge of 0. Methods can differ by half an eV or more on such a carrier, even on one structure.", "That near the valence-band top, and at so high a charge, (+2/+1) may not lie in the gap at all, given the error of the correction for the cell's size."], "on_the_method": {"known_error": "This sort of defect wasn't checked systematically, but donors' levels deeper than 0.1 eV were 0.4 eV from measured ones on average, and anion vacancies' 0.2 eV."}}, "run_times": {"this_property": ["Our DFT code, r²SCAN DFPT permittivity and Born charges with their ground state (36 atoms, 18 k-points, 240-point k-mesh for the density and further k-points of its own for the field's response): 29 s on one H100 GPU.", "Our DFT code, RPA@r²SCAN dielectric matrix at one q-point with its ground state (36 atoms, 2 k-points, 3,771 empty bands, 100 eV screening cutoff): 8.4 min on 16 vCPUs (Intel Xeon).", "Our DFT code, DD-RSH-CAM single point (36 atoms, 12 k-points): 2.9 min on 32 vCPUs (AMD EPYC).", "Our DFT code, DD-RSH-CAM's screened stand-in single point with band energies (36 atoms, 12 k-points, bands at 2 k-points): 4.9 min on 32 vCPUs (Intel Xeon).", "Our DFT code, r²SCAN single point (36 atoms, 12 k-points): 28 s on 4 vCPUs (AMD EPYC).", "Our DFT code, r²SCAN single point (36 atoms, 48 k-points): 23 s on 16 vCPUs (AMD EPYC).", "Our DFT code, r²SCAN single point with band energies, 6 runs (36 atoms, 12 k-points): from 13 s (bands at 10 k-points) to 52 s (bands at 60 k-points) on 16 vCPUs (AMD EPYC), summing to 2.6 min.", "Our DFT code, HSE06 single point with band energies (36 atoms, 12 k-points, bands at 2 k-points): 3.6 min on 32 vCPUs (Intel Xeon).", "Our DFT code, r²SCAN single point with band energies (36 atoms, 30 k-points, bands at 4 k-points): 25 s on 16 vCPUs (Intel Xeon).", "Our DFT code, r²SCAN DFPT Γ-point phonons, permittivity and Born charges with their ground state (36 atoms, 18 k-points): 92 min on 16 vCPUs (Intel Xeon).", "pydefect, finite-size charge corrections, 30 runs: 2 to 3 s each on 4 vCPUs, summing to 70 s.", "Its runs, timed or not, include those on the perfect crystal, and the semilocal search for the defect's structures."]}}